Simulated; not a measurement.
{"formula": "Hf", "space_group": "Im-3m", "property": "optical response and colour of a metal", "method": {"name": "r²SCAN", "program": "dft", "known_error": "In our tests on 21 metals, its reflectance near 633 nm missed the measured one by 4 percentage points in the median, but by 19 to 28 in copper, TiN and AuAl₂, and in an earlier test by 38 in VN."}, "notes": ["The spectrum is that of independent particles, without local fields or spin–orbit coupling. The free electrons' damping isn't calculated, but taken as 0.1 eV. The transitions between bands are smeared by 0.1 eV, and their lifetimes, which would smooth peaks and dips, are left out.", "A reflectance is a flat surface's at normal incidence, and the colour is that of its mirror reflection in daylight. They and ε are means over polarisations. The film is free-standing and has that mean ε, and the sunlight is AM1.5G. The sphere is far smaller than the wavelength, and a value for a range is a mean over photon energy. The dip is the lowest clear local minimum from 390 to 750 nm, and its place is only rough.", "The lowest plasmon is taken as the first energy at which ε₁ rises through zero with an ε₂ under 2, or under 5 if that zero is sharp. The strongest peak of energy loss can lie far higher. Over 8 eV ε₁ often grazes zero, so the plasmon can be many eV wide, and another zero could have counted. Its energy hasn't been tested against measurement.", "The remaining notes are on the crystal's structure and ground state.", "A real form can lie above another if it is made at high pressure or temperature. DFT can also misrank two forms, as r²SCAN puts rutile above anatase, and hcp Co above bcc."], "values": {"unscreened_plasma_energy_of_free_electrons_eV": 6.42, "lowest_plasmon_eV": 16.69, "interband_onset_eV": null, "reflectance_percent": {"450 nm": 30, "550 nm": 34, "633 nm": 54, "650 nm": 58}, "permittivity_at_633_nm": {"ε1": -4.0, "ε2": 5.6}, "dip_in_reflectance": {"wavelength_nm": 480, "reflectance_percent": 30}, "interband_ε2": {"0.5 eV": 78, "0.75 eV": 20, "1 eV": 7.9, "1.25 eV": 5.9, "1.5 eV": 5.4, "2 eV": 5.1, "3 eV": 8.2, "5 eV": 8.6}, "plasmonic_quality_−ε1/ε2_at_633_nm": 0.72, "colour_CIELAB": {"L*": 67, "a*": 13, "b*": 9, "C*": 16}, "sunlight_absorbed_by_an_opaque_piece_percent": 35, "daylight_through_a_10_nm_film_percent": 55, "absorption_of_a_small_sphere_in_water_um2_per_um3": {"400 to 700 nm": 26, "700 to 1350 nm": 5.6}, "mean_interband_ε2_from_800_to_2500_nm": 17}, "structure": {"cell": {"a": 3.539}, "sites": [["Hf", "2a", 0, 0, 0]], "relaxed_in": "r²SCAN", "starting_structure": "a calculated one from the Materials Project"}, "ground_state": {"method": "r²SCAN", "program": "dft", "energy_above_hull_meV_per_atom": 208, "magnetic_order": "none"}, "notes_on_the_results": {"notes": ["The mean ε₁ first rises through zero at 2.26 eV, but with an ε₂ of 5.9 that is too damped to count as a plasmon. The lowest zero that is sharp, or has little loss, is the plasmon at 16.69 eV.", "Up to 8 eV, the mean ε₂ of the transitions between bands has local peaks of 11 at 4.0 eV and 15 at 5.6 eV. It is already over 1 at 0.3 eV, the lowest energy that is looked at, so no onset is given. A clear window, in which it stays under 1 just above the plasmon, is looked for only where the plasmon lies under 5 eV.", "Between 0.5 and 5 eV, a small sphere of it in water absorbs with its most prominent peak at 2.02 eV, where its cross-section for each volume is 38 μm² per μm³ and ε is −3.1 + 5.6i. The sphere's plasmon needs ε₁ near −3.5 and a small ε₂.", "The remaining notes are on the crystal's structure and ground state.", "Another structure of this formula, a measured one (COD 1539076) in space group P6_3/mmc, lies 208 meV per atom below the crystal."]}, "run_times": {"this_property": ["r²SCAN single point with independent-particle optics (1 atom, 14×14×14 k-mesh, 13 empty bands): 7 s on 4 vCPUs (AMD EPYC)."]}}